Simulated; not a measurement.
{"material": "amorphous SiO₂/largely crystalline HfO₂ with an oxide layer of 75% Mo and 25% Ta", "family": "dipole layers between amorphous silica and largely crystalline hafnia", "design": {"dopant": "Ta", "codopant": "Mo", "share": 75}, "added_cations_1e14_per_cm2": {"Mo": 5.44, "Ta": 1.81}, "method": "Learned potentials made this structure. NEP89 quenched the two films, and PET-MAD relaxed them, and then, with every mass set to 25 u, melted the middle of the stack at 5000 K, held it at 3200 K for 4.5 ps, cooled it to 1400 K in 9 ps and then to 100 K, and relaxed it. r²SCAN at 500 eV (PAW, Γ point, dipole correction) then relaxed it for up to 12 steps, towards 0.12 eV/Å. Atoms tagged 0 stayed where the potentials put them, and those tagged 2 moved as one body. The undoped stacks' and crystalline oxides' values were calculated beforehand in the DFT code, with the same PAW files. A threshold shift is the vacuum step of a blank, which is the same stack with a layer of HfO₂, less this stack's.", "check_against_measurements": "This method missed its check: for six elements, differences between mean shifts were 0.32 V off, where 0.25 was allowed and predicting no change gives 0.44. That supports a large change's direction, and not its size. The other quantities are unchecked. No measured shift was compared for Mo.", "limits": "There is no silicon channel, gate metal or fixed charge, and the layer was put at the interface by hand. The potentials have no explicit long-range electrostatics. PET-MAD's energies favour large dipoles more than r²SCAN's do, so it probably exaggerates differences between layers. The slab's free faces can set its gap. The melt's height is fixed by an assumed volume for each oxide, which the added thickness mostly repeats.", "note": "This is one small glass. Its step scatters from glass to glass by 0.6 to 1.2 V, depending on the layer, so only the mean of many is a prediction. A state's shares are as the DFT code divides it among the atoms, and another division would give other shares.", "zero_of_the_shifts": "The blank only adds HfO₂ to HfO₂, which should shift nothing, yet its vacuum step lies 0.26 ± 0.05 V from that of the stack with no layer, for an unknown cause. So the zero of these shifts is unsure by about that much, and those from the blank were mostly more negative than the measured ones.", "threshold_shift_of_all_cells_V": {"mean": -0.42, "standard_error": 0.08, "cells": 127, "mean_from_the_stack_with_no_layer": -0.156}, "r2SCAN": {"vacuum_step_hafnia_less_silica_eV": -1.19, "slab_gap_eV": 2.798, "highest_filled_state_shares": {"Si": 0.0, "O": 0.95, "Hf": 0.04, "Ta": 0.01, "Mo": 0.0}, "lowest_empty_state_shares": {"Si": 0.0, "O": 0.37, "Hf": 0.04, "Ta": 0.0, "Mo": 0.59}, "threshold_shift_V": -0.723, "largest_force_left_eV_per_angstrom": 2.512, "dopants": {"Mo": {"effective_coordination_number": 3.84, "oxygen_bond_angstrom": 1.789, "share_of_its_oxygens_on_Si": 0.17, "share_of_its_oxygens_on_Hf": 0.54}, "Ta": {"effective_coordination_number": 4.91, "oxygen_bond_angstrom": 1.933, "share_of_its_oxygens_on_Si": 0.18, "share_of_its_oxygens_on_Hf": 0.82}}, "Si_O_Si_bridges": 44, "oxygens_on_one_Si": 8, "O_O_bonds": 0}, "structure_from_the_learned_potentials": {"cell_angstrom": [10.5, 10.5, 31.0], "elements": "Si Si O O O O Si Si O Si Si Si O O Si O O O O O Si Si Si O Si Si O O Si Si O Si O O O O O Si Si O O O O O O O O O O O Si O Si O O O Si O O O Si O O O O O O O O Si Si O O O O O O O O Hf Hf O Hf Hf O O Hf O O Hf Hf O O O Hf O O O O O O O Hf O O Hf Hf Hf Hf O O Hf Hf O O O Hf Hf O O O O O O Hf O O Hf Hf O O O O Hf O O Hf O O O Hf O Hf O O O O O O O O Ta O Mo Mo O O O O Mo O O O Mo O O O O O Mo Ta Mo O O O", "tags": "0101000101110111110101010110000011101111000110111011010110100001100110101222221122222221122112121212111111122221122122211121221212122111112211111111111111111111111111111111111", "positions_angstrom": [[0.085, 1.847, 6.511], [1.093, 8.212, 9.547], [5.733, 1.923, 9.173], [4.041, 10.458, 11.375], [9.48, 2.924, 5.879], [9.494, 8.159, 6.45], [8.336, 3.964, 6.506], [4.946, 6.861, 11.318], [6.788, 7.422, 6.221], [1.538, 2.53, 13.007], [6.932, 2.131, 10.183], [8.261, 0.097, 14.339], [6.843, 3.628, 5.932], [3.65, 5.902, 11.638], [7.276, 8.2, 12.537], [3.788, 3.496, 10.107], [6.02, 5.702, 11.218], [1.516, 9.287, 15.382], [8.656, 5.58, 6.402], [10.471, 7.468, 14.229], [0.212, 9.227, 6.802], [0.162, 4.416, 11.306], [4.4, 2.756, 8.778], [10.266, 5.635, 12.317], [8.275, 7.118, 6.882], [8.683, 7.276, 10.017], [1.637, 9.099, 10.824], [4.267, 8.167, 5.439], [3.259, 9.254, 6.189], [3.869, 7.798, 8.558], [1.657, 8.867, 6.078], [5.261, 3.991, 6.193], [7.714, 4.014, 12.546], [8.446, 5.808, 10.602], [5.664, 7.87, 12.391], [4.216, 2.88, 5.568], [7.41, 9.576, 13.366], [7.125, 2.548, 13.005], [9.544, 6.288, 13.623], [2.83, 3.455, 12.57], [1.594, 2.156, 5.961], [10.28, 0.24, 6.315], [2.362, 7.375, 8.986], [4.688, 7.75, 9.971], [2.982, 8.757, 13.333], [8.092, 7.309, 8.503], [8.378, 1.583, 9.669], [1.058, 2.578, 14.544], [6.992, 3.725, 10.128], [3.715, 9.208, 7.76], [7.329, 4.836, 11.184], [7.941, 8.326, 11.02], [5.203, 6.975, 6.118], [8.086, 6.954, 13.258], [8.313, 3.641, 8.087], [8.253, 1.632, 13.7], [10.462, 8.845, 15.14], [0.012, 2.103, 8.112], [10.309, 7.383, 10.035], [4.516, 6.73, 7.558], [3.172, 1.799, 6.238], [5.078, 5.465, 5.493], [3.427, 1.845, 7.849], [0.254, 3.109, 12.249], [1.591, 4.798, 10.665], [3.462, 0.288, 5.682], [4.916, 3.97, 7.805], [3.214, 8.851, 17.347], [6.608, 1.708, 11.707], [9.313, 2.744, 8.98], [3.05, 4.425, 11.234], [0.502, 9.185, 8.42], [3.573, 1.103, 14.199], [4.33, 4.225, 23.748], [1.853, 2.469, 25.506], [4.662, 5.974, 25.56], [9.912, 2.467, 25.56], [1.853, 5.972, 25.506], [0.237, 4.825, 20.707], [4.414, 7.374, 21.065], [3.219, 9.471, 24.033], [7.102, 9.473, 25.504], [5.807, 7.72, 25.134], [0.556, 4.217, 25.135], [4.33, 0.722, 23.749], [1.802, 7.722, 23.547], [0.555, 7.718, 25.134], [9.79, 10.045, 14.264], [8.19, 3.96, 19.683], [0.558, 0.718, 25.136], [8.47, 9.47, 24.033], [6.811, 3.593, 17.198], [2.315, 7.122, 19.703], [9.582, 0.719, 23.748], [2.234, 3.157, 17.863], [7.052, 7.718, 23.547], [2.421, 0.689, 20.25], [1.853, 9.47, 25.506], [8.063, 2.652, 21.823], [7.104, 5.973, 25.507], [9.132, 2.522, 16.499], [8.221, 9.55, 21.853], [6.894, 4.626, 21.378], [0.948, 4.263, 16.717], [5.41, 5.877, 21.852], [8.07, 7.684, 21.059], [9.966, 7.843, 18.286], [3.218, 5.974, 24.033], [5.805, 0.72, 25.135], [4.661, 9.47, 25.56], [7.1, 2.47, 25.504], [7.334, 1.678, 17.208], [2.3, 10.422, 18.377], [9.913, 5.968, 25.558], [1.802, 4.221, 23.55], [3.126, 8.822, 21.688], [8.469, 2.468, 24.034], [8.469, 5.969, 24.032], [4.659, 2.474, 25.561], [5.393, 1.313, 16.349], [2.806, 3.632, 19.756], [8.11, 8.466, 19.027], [9.58, 4.216, 23.749], [7.015, 6.162, 19.808], [3.219, 2.473, 24.033], [7.052, 0.72, 23.548], [0.571, 2.684, 21.848], [5.804, 4.222, 25.136], [7.572, 5.182, 18.116], [7.049, 4.222, 23.55], [3.977, 1.728, 18.604], [1.802, 0.723, 23.548], [9.58, 7.72, 23.746], [1.947, 4.228, 21.455], [4.602, 7.293, 19.001], [10.016, 7.49, 20.43], [7.622, 0.802, 21.041], [0.775, 9.35, 18.832], [4.331, 7.722, 23.746], [9.912, 9.468, 25.559], [0.925, 0.704, 21.555], [5.394, 0.894, 20.954], [1.298, 7.792, 21.481], [3.262, 2.545, 21.928], [6.587, 6.912, 17.279], [7.434, 1.098, 19.078], [9.852, 3.795, 10.068], [8.349, 5.909, 21.983], [3.49, 3.28, 16.02], [9.662, 1.094, 20.575], [2.731, 6.078, 21.913], [10.277, 3.568, 15.552], [1.214, 6.98, 17.346], [4.535, 2.195, 15.124], [4.267, 2.117, 20.349], [9.659, 8.645, 16.497], [5.453, 3.437, 20.365], [4.802, 9.343, 15.183], [9.268, 5.999, 17.789], [6.29, 8.132, 18.552], [0.436, 9.412, 22.057], [1.775, 1.331, 17.209], [0.386, 2.863, 18.885], [3.311, 8.602, 15.383], [5.82, 9.574, 17.828], [5.872, 2.891, 13.998], [3.243, 5.201, 17.805], [6.094, 8.46, 20.588], [3.554, 6.918, 15.748], [2.618, 9.982, 12.104], [9.822, 3.164, 20.323], [2.833, 6.866, 17.977], [7.717, 0.254, 15.821], [1.635, 0.979, 12.468], [9.433, 5.038, 14.687]]}, "structure_after_r2SCAN": {"cell_angstrom": [10.5, 10.5, 31.0], "elements": "Si Si O O O O Si Si O Si Si Si O O Si O O O O O Si Si Si O Si Si O O Si Si O Si O O O O O Si Si O O O O O O O O O O O Si O Si O O O Si O O O Si O O O O O O O O Si Si O O O O O O O O Hf Hf O Hf Hf O O Hf O O Hf Hf O O O Hf O O O O O O O Hf O O Hf Hf Hf Hf O O Hf Hf O O O Hf Hf O O O O O O Hf O O Hf Hf O O O O Hf O O Hf O O O Hf O Hf O O O O O O O O Ta O Mo Mo O O O O Mo O O O Mo O O O O O Mo Ta Mo O O O", "tags": "0101000101110111110101010110000011101111000110111011010110100001100110101222221122222221122112121212111111122221122122211121221212122111112211111111111111111111111111111111111", "positions_angstrom": [[0.085, 1.847, 6.511], [1.099, 8.223, 9.555], [5.733, 1.923, 9.173], [3.921, 10.615, 11.033], [9.48, 2.924, 5.879], [9.494, 8.159, 6.45], [8.336, 3.964, 6.506], [5.043, 6.835, 11.327], [6.788, 7.422, 6.221], [1.599, 2.652, 13.149], [6.93, 2.122, 10.191], [8.711, -0.045, 14.237], [6.843, 3.628, 5.932], [3.668, 5.95, 11.574], [7.455, 8.148, 12.508], [3.852, 3.472, 10.142], [6.037, 5.569, 11.528], [1.956, 8.962, 15.276], [8.656, 5.58, 6.402], [10.764, 7.345, 14.008], [0.212, 9.227, 6.802], [0.26, 4.311, 11.245], [4.4, 2.756, 8.778], [10.334, 5.525, 12.212], [8.275, 7.118, 6.882], [8.74, 7.239, 9.987], [1.515, 9.199, 10.823], [4.267, 8.167, 5.439], [3.259, 9.254, 6.189], [3.869, 7.798, 8.558], [1.657, 8.867, 6.078], [5.261, 3.991, 6.193], [7.973, 3.897, 12.496], [8.395, 5.802, 10.572], [5.842, 7.899, 12.303], [4.216, 2.88, 5.568], [7.72, 9.48, 13.374], [7.474, 2.416, 12.979], [9.711, 6.211, 13.536], [2.893, 3.545, 12.632], [1.594, 2.156, 5.961], [10.28, 0.24, 6.315], [2.362, 7.375, 8.986], [4.765, 7.686, 9.94], [3.24, 8.84, 13.025], [8.092, 7.309, 8.503], [8.379, 1.587, 9.656], [1.042, 2.975, 14.632], [6.971, 3.719, 10.152], [3.715, 9.208, 7.76], [7.384, 4.781, 11.24], [8.105, 8.337, 11.0], [5.203, 6.975, 6.118], [8.252, 6.888, 13.215], [8.313, 3.641, 8.087], [8.632, 1.433, 13.524], [10.89, 8.611, 15.028], [0.012, 2.103, 8.112], [10.366, 7.279, 9.966], [4.516, 6.73, 7.558], [3.172, 1.799, 6.238], [5.078, 5.465, 5.493], [3.427, 1.845, 7.849], [0.4, 2.968, 12.12], [1.665, 4.728, 10.589], [3.462, 0.288, 5.682], [4.916, 3.97, 7.805], [3.865, 8.015, 17.048], [6.7, 1.684, 11.729], [9.313, 2.744, 8.98], [3.11, 4.438, 11.243], [0.502, 9.185, 8.42], [4.171, 0.868, 13.999], [4.919, 3.552, 23.625], [2.443, 1.797, 25.383], [5.252, 5.302, 25.437], [10.502, 1.795, 25.438], [2.443, 5.3, 25.384], [0.809, 4.124, 20.579], [5.231, 6.819, 21.274], [3.809, 8.799, 23.91], [7.692, 8.801, 25.382], [6.397, 7.048, 25.012], [1.145, 3.544, 25.012], [4.919, 0.05, 23.626], [2.391, 7.05, 23.424], [1.144, 7.046, 25.011], [10.217, 9.847, 14.206], [8.781, 3.358, 19.55], [1.148, 0.045, 25.013], [9.06, 8.798, 23.91], [6.841, 3.049, 17.428], [2.501, 6.034, 19.554], [10.172, 0.046, 23.625], [2.73, 2.538, 17.791], [7.642, 7.046, 23.424], [3.006, 0.004, 20.1], [2.443, 8.797, 25.383], [8.656, 1.989, 21.69], [7.693, 5.301, 25.384], [9.224, 2.711, 16.595], [8.856, 8.844, 21.745], [7.498, 3.951, 21.296], [1.502, 3.916, 17.111], [6.059, 5.17, 21.895], [8.746, 7.019, 20.866], [10.64, 7.204, 18.046], [3.808, 5.301, 23.91], [6.394, 0.048, 25.012], [5.251, 8.798, 25.437], [7.689, 1.797, 25.382], [7.658, 1.242, 17.253], [3.124, 9.743, 18.216], [10.502, 5.296, 25.435], [2.392, 3.548, 23.427], [3.708, 8.166, 21.561], [9.058, 1.795, 23.911], [9.059, 5.296, 23.91], [5.249, 1.802, 25.438], [5.855, 0.745, 16.222], [3.434, 2.987, 19.569], [8.645, 7.639, 18.799], [10.169, 3.544, 23.626], [7.481, 5.49, 19.722], [3.809, 1.801, 23.91], [7.641, 0.048, 23.426], [1.184, 2.023, 21.714], [6.394, 3.55, 25.013], [7.996, 4.513, 18.022], [7.639, 3.55, 23.427], [4.744, 0.877, 18.574], [2.392, 0.051, 23.425], [10.17, 7.047, 23.623], [2.563, 3.59, 21.282], [4.939, 6.924, 19.19], [10.621, 6.876, 20.178], [8.208, 0.098, 20.984], [1.645, 8.521, 18.623], [4.92, 7.05, 23.623], [10.502, 8.796, 25.437], [1.54, 0.034, 21.438], [6.004, 0.215, 20.962], [1.941, 7.12, 21.337], [3.81, 1.869, 21.8], [6.904, 6.199, 17.26], [7.965, 0.484, 19.043], [9.858, 3.801, 10.036], [8.964, 5.257, 21.837], [3.889, 2.76, 16.057], [10.241, 0.393, 20.52], [3.405, 5.428, 21.789], [10.508, 3.934, 16.007], [1.721, 6.408, 16.954], [5.048, 1.826, 15.102], [4.896, 1.406, 20.28], [10.184, 8.258, 16.44], [6.037, 2.762, 20.336], [5.198, 8.935, 14.875], [9.764, 5.227, 17.344], [6.727, 7.457, 18.518], [1.043, 8.726, 21.874], [2.457, 0.66, 17.166], [0.89, 2.054, 18.797], [3.709, 8.172, 15.031], [6.282, 8.923, 17.812], [6.389, 2.739, 14.17], [3.978, 4.922, 17.47], [6.795, 7.869, 20.541], [3.898, 6.55, 14.437], [2.648, 10.109, 11.995], [10.376, 2.466, 20.236], [3.212, 6.368, 17.956], [8.327, 0.101, 15.779], [1.85, 1.043, 12.829], [9.649, 5.057, 14.663]]}, "run_times": ["melt and quench of 2 cells with the learned potential PET-MAD, 64 runs (175 atoms): 2,414 to 6,155 s each on 4 vCPUs (AMD EPYC, Intel Xeon).", "r²SCAN relaxation, 128 runs (175 atoms): 132 to 1,248 s each on 16 vCPUs (AMD EPYC, Intel Xeon).", "HSE06 single point, 4 runs (175 atoms): 655 to 1,782 s each on 16 vCPUs (AMD EPYC, Intel Xeon)."]}